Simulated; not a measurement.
{"formula": "Tm2ReB6", "space_group": "Pbam", "property": "surface energy and work function", "of": {"face": "(0 4 1)", "termination": "B, with 2 B at 0.14 Å beneath it as cut"}, "method": {"name": "r²SCAN on a slab", "program": "our DFT code", "known_error": "In our r²SCAN tests, work functions were 0.2 eV too low on average and up to 0.7 (37 faces of 16 crystals), and five elements' mean surface energies within 21% of measurement; compounds' are untested."}, "notes": ["The surface stress is rough: in our test on one face of a metal, it went from 0.8 to 1.9 N/m with the mesh and the thickness.", "The cut breaks 31.0 Tm–B (2.57 to 2.80 Å), 11.9 Re–B (2.34 to 2.39 Å), 10.7 Tm–Tm (3.15 to 3.63 Å), 7.2 B–B (1.78 to 1.82 Å) and 7.2 Tm–Re (2.81 to 3.16 Å) bonds per nm², for the two new faces together.", "The slab is bare and stoichiometric. A learned potential (PET-OMat) chose its cut and starting positions, from which r²SCAN relaxed it. A reconstruction may have been missed, and no other thickness was tried.", "The values leave out spin–orbit coupling.", "The remaining notes are on the crystal's structure and ground state.", "Tm is calculated as trivalent, with its 4f electrons held in the core, so their moment and levels are left out. Its PAW file is pslibrary's, regenerated with an added f projector that was set by agreement with VASP.", "The ground state's values with spin–orbit coupling are our DFT code's without it, plus the changes that VASP finds in r²SCAN, since our DFT code can't add it with our PAW files that hold 4f electrons in the core."], "values": {"surface_energy_J_per_m2": 2.46, "work_function_eV": 3.92, "tensile_surface_stress_averaged_over_directions_N_per_m": 2.6, "outer_atoms_move_out_from_slab_middle_A": {"B": -0.32}}, "structure": {"cell": {"a": 9.081, "b": 11.433, "c": 3.63}, "sites": [["Tm", "4g", 0.0572, 0.1301, 0], ["Tm", "4g", 0.1767, 0.414, 0], ["Re", "4g", 0.1385, 0.6794, 0], ["B", "4h", 0.0186, 0.2881, 0.5], ["B", "4h", 0.053, 0.5668, 0.5], ["B", "4h", 0.0996, 0.9722, 0.5], ["B", "4h", 0.1305, 0.8151, 0.5], ["B", "4h", 0.2076, 0.2352, 0.5], ["B", "4h", 0.2502, 0.0809, 0.5]], "relaxed_in": "r²SCAN", "starting_structure": "a calculated one from the Materials Project", "slab": {"atoms": 180, "thickness_A": 11.2, "surface_cell": {"a": 9.08, "b": 18.48, "gamma": 90.0}}}, "ground_state": {"method": "r²SCAN", "program": "our DFT code", "energy_above_hull_meV_per_atom": 0, "magnetic_order_without_4f_moments": "none"}, "run_times": {"this_property": ["The learned potential PET-OMat, first guess at the structure, which DFT may not use (36 atoms): 7 s on 4 vCPUs (AMD EPYC).", "The learned potential PET-OMat, screening and relaxations of candidate slabs, 4 runs: from 47 s (at most 112 atoms, 1 face) to 7.6 min (at most 200 atoms, 8 faces) on 16 vCPUs, summing to 13 min.", "Our DFT code, r²SCAN relaxation in a fixed cell, 3 runs (cell with vacuum): from 46 s (36 atoms, 40 k-points, 8 steps) to 5.2 min (180 atoms, 8 k-points, 13 steps) on 16 vCPUs, summing to 8.4 min.", "Our DFT code, r²SCAN single point, 6 runs: from 33 s (36 atoms, 540 k-points) to 1.9 min (36 atoms, 522 k-points) on 16 vCPUs, summing to 6.8 min.", "Together these used 7.4 vCPU-hours.", "These runs were for 3 cuts of its faces together."]}}